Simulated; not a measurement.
{"formula": "CoMn2S4", "space_group": "Fd-3m", "property": "Bader charges", "method": {"name": "r²SCAN, with Bader's analysis of the density", "program": "our DFT code", "known_error": "In our tests on over 100 crystals, our DFT code's and VASP's mean charges of an element differed by 0.01 e in the median, and by about 0.3 e at most, in perchlorates, where our DFT code's match a calculation with all the electrons."}, "notes": ["A Bader charge is not an oxidation state: in a salt it's usually smaller, and in an alloy it also counts how the atoms share the space.", "Our own script averages the atoms' charges, and gives any maximum of the density on a bond between two like atoms of a non-metal or metalloid to those atoms.", "Electrons between the atoms, as in an electride, count as an atom's unless the density has a maximum there.", "The remaining notes are on the crystal's structure and ground state.", "Without a U, r²SCAN can turn an insulating sulfide or selenide with moments into a metal, as r²SCAN did GaV₄S₈ in our tests, though most such metals had no gap in HSE06 either.", "r²SCAN can give a metal moments that are too large, or that the real one lacks, and can choose the wrong order."], "caution": "The crystal's structure or ground state is in some doubt; see the notes after the results.", "values": {"mean_charges_e": {"Co": 0.88, "Mn": 1.33, "S": -0.88}, "mean_basin_volumes_Å3": {"Co": 12.5, "Mn": 9.8, "S": 22.3}}, "structure": {"origin_choice": 2, "cell": {"a": 9.902}, "sites": [["Co", "8a", 0.125, 0.125, 0.125], ["Mn", "16d", 0.5, 0.5, 0.5], ["S", "32e", 0.2545, 0.2545, 0.2545]], "relaxed_in": "r²SCAN", "starting_structure": "a calculated one, made by putting other elements into a structure from the Materials Project or the Crystallography Open Database and relaxing it with the learned potential PET-OMat"}, "ground_state": {"method": "r²SCAN", "program": "our DFT code", "energy_above_hull_meV_per_atom": 4, "magnetic_order": "ferrimagnetic"}, "notes_on_the_results": {"notes": ["The remaining notes are on the crystal's structure and ground state.", "Learned potentials relaxed some other structures of this formula and put them higher, and DFT didn't calculate them, so one may still be lower."]}, "run_times": {"this_property": ["Our DFT code, r²SCAN single point with Bader charges (14 atoms, 7×7×7 k-mesh, spin-polarised): 54 s on 4 vCPUs (AMD EPYC)."]}}